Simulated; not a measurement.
{"formula": "Hf3GeCN", "space_group": "P-3m1", "property": "Bader charges", "method": {"name": "r²SCAN, with Bader's analysis of the density", "program": "our DFT code", "known_error": "In our tests on over 100 crystals, our DFT code's and VASP's mean charges of an element differed by 0.01 e in the median, and by about 0.3 e at most, in perchlorates, where our DFT code's match a calculation with all the electrons."}, "notes": ["Sites are numbered by element in the order of the structure's list, and are given only where an element's atoms differ by 0.05 e or more.", "A Bader charge is not an oxidation state: in a salt it's usually smaller, and in an alloy it also counts how the atoms share the space.", "Our own script averages the atoms' charges, and gives any maximum of the density on a bond between two like atoms of a non-metal or metalloid to those atoms.", "Electrons between the atoms, as in an electride, count as an atom's unless the density has a maximum there.", "The values leave out spin–orbit coupling."], "values": {"mean_charges_e": {"Hf": 1.78, "Ge": -1.19, "C": -2.15, "N": -2.0}, "charges_of_unlike_sites_e": {"Hf1": 2.07, "Hf2": 1.97, "Hf3": 1.59, "Hf4": 1.74}, "mean_basin_volumes_Å3": {"Hf": 12.5, "Ge": 22.5, "C": 13.5, "N": 12.3}}, "structure": {"cell": {"a": 3.249, "c": 18.789}, "sites": [["Hf", "1a", 0, 0, 0], ["Hf", "1b", 0, 0, 0.5], ["Hf", "2d", "1/3", "2/3", 0.1369], ["Hf", "2d", "1/3", "2/3", 0.3624], ["Ge", "2c", 0, 0, 0.2487], ["C", "2d", "1/3", "2/3", 0.5735], ["N", "2d", "1/3", "2/3", 0.9321]], "relaxed_in": "r²SCAN", "starting_structure": "a calculated one from the Open Quantum Materials Database"}, "ground_state": {"method": "r²SCAN", "program": "our DFT code", "energy_above_hull_meV_per_atom": 88, "magnetic_order": "none"}, "run_times": {"this_property": ["Our DFT code, r²SCAN single point with Bader charges (12 atoms, 576 k-points): 53 s on 4 vCPUs (AMD EPYC)."]}}